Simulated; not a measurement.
{"formula": "Cs2KPa2O7", "space_group": "I4/mmm", "property": "orbital make-up of the electronic states", "method": {"name": "r²SCAN, with Löwdin's projections of the states", "program": "our DFT code", "known_error": "In our tests on 61 crystals, our DFT code and VASP agreed within 0.05 eV on a centre and 1 point on a share nine times in ten, but another choice of orbitals often changes a share by 10 to 60% of itself, and typically moves a centre by 0.1 eV, or by 0.3 for an early metal's d and 0.7 for a metal's p."}, "notes": ["Our DFT code projects the states on free atoms' orbitals, made orthogonal by Löwdin's method, and our own script averages over energy, so counts and shares are approximate.", "A shell's centre is the mean energy of the middle 80% of its filled states, over all its element's atoms, and its marks are the means around their 10% and 90% points. Its count includes its share of the bonds, so a formally empty shell has one too.", "What a shell has below the lowest energy that is counted, as in the 2s bands of N, O and F, is left out, so its count can be short.", "Energies are from the Fermi level, and states are counted down to −12 eV, or −17 for Cs 5p and K 3p. A shell may have gaps between its marks, so its centre is a mean and needn't be a level. Weight in a distant band can pull a mark far out, and the centre too.", "In reality the 5f states of Pa are much changed by spin–orbit coupling and by correlation, which are left out, so their figures are only a rough guide.", "Densities of states are of both spins, and are converged to about 5%, except beside narrow peaks and in dips. Those at the Fermi level are averaged over about 0.1 eV, so beside a steep edge they take in its tail.", "The empty d shells of Cs and K aren't projected on, though those of Ca, Sr and Ba are. So the other atoms' figures take in part of that weight, and can read up to about a fifth higher than they would beside one of those three.", "The rest of the states lies in shells that aren't named, such as most elements' outer s, or in no orbital, as between the atoms. Most metals' empty p shells aren't projected on, so their neighbours' counts and shares take in part of that weight.", "The d shell of Pa is wide enough to take in part of the neighbours' states, so its weight in the filled states and at the Fermi level can be too high.", "These states are calculated without spin–orbit coupling, which would split Cs 5p.", "The remaining notes are on the crystal's structure and ground state.", "Few compounds of Pa have been made, so a missing competing phase is likelier than usual.", "Without a U, r²SCAN can turn an insulating oxide or halide with moments into a metal.", "r²SCAN can give a metal moments that are too large, or that the real one lacks, and can choose the wrong order."], "caution": "The crystal's structure or ground state is in some doubt; see the notes after the results.", "values": {"filled_shells": {"Cs 5p": {"electrons_per_atom": 5.9, "centre_eV": -6.95, "lower_mark_eV": -7.3, "upper_mark_eV": -6.2}, "K 3p": {"electrons_per_atom": 6.0, "centre_eV": -11.99, "lower_mark_eV": -12.0, "upper_mark_eV": -11.9}, "Pa 6d": {"electrons_per_atom": 1.7, "centre_eV": -2.65, "lower_mark_eV": -4.5, "upper_mark_eV": -1.6}, "Pa 5f": {"electrons_per_atom": 1.6, "centre_eV": -1.5, "lower_mark_eV": -2.5, "upper_mark_eV": -0.4}, "O 2p": {"electrons_per_atom": 4.7, "centre_eV": -1.63, "lower_mark_eV": -3.1, "upper_mark_eV": -0.4}}, "states_at_the_fermi_level_per_eV_per_atom": 0.43, "mean_states_per_eV_per_atom_in_ranges_from_the_fermi_level": {"−1.5 to 0 eV": 0.97, "−0.3 to 0 eV": 0.6, "0 to 0.3 eV": 0.24, "0 to 1.5 eV": 0.056}, "shares_at_the_fermi_level_percent": {"O 2p": 76, "Pa 5f": 12, "Pa 6d": 1, "the rest": 11}, "states_at_the_fermi_level_per_eV_per_atom_of_its_element": {"Pa 6d": 0.025, "Pa 5f": 0.32, "O 2p": 0.56}}, "structure": {"cell": {"a": 4.404, "c": 23.776}, "sites": [["Cs", "4e", 0, 0, 0.1919], ["K", "2a", 0, 0, 0], ["Pa", "4e", 0, 0, 0.4089], ["O", "2b", 0, 0, 0.5], ["O", "4e", 0, 0, 0.324], ["O", "8g", 0, 0.5, 0.0888]], "relaxed_in": "r²SCAN", "starting_structure": "a calculated one from the Alexandria database"}, "ground_state": {"method": "r²SCAN", "program": "our DFT code", "energy_above_hull_meV_per_atom": 34, "magnetic_order": "ferromagnetic", "kind_of_order_is_decided_in_this_method": false}, "notes_on_the_results": {"notes": ["Within 1.5 eV of the Fermi level the density of states, per eV and atom and averaged over about 0.1 eV, is highest (1.26) at the lower end of that range. Within 1.5 eV of the Fermi level it is lowest (0.000) at the upper end of that range.", "The remaining notes are on the crystal's structure and ground state.", "The magnetic order is undecided, since no order with opposed spins was tried.", "The ground state's Fermi level lies about 0.5 eV below a gap of about 3.2 eV, with 1 hole between them for every 12 atoms.", "The moments vanish in a run with spin–orbit coupling, so the magnetic order that is given may exist only without it."]}, "run_times": {"this_property": ["Our DFT code, r²SCAN single point with density of states (12 atoms, 8×8×8 k-mesh, 15×15×15 k-mesh for the density of states, spin-polarised): 1.9 min on 16 vCPUs (Intel Xeon)."]}}